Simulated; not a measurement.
{"formula": "Fe7C3", "space_group": "Pnma", "property": "relaxed structure and ground state", "method": {"name": "r²SCAN+rVV10", "program": "dft", "in_general": "The crystal is relaxed with density functional theory in a plane-wave PAW code, using r²SCAN+rVV10, with spin. That is r²SCAN, a meta-GGA functional, with the nonlocal rVV10 term for dispersion forces. DFT starts from a learned potential's guess (PET-MAD or PET-OMat) where that lies near the starting structure, and from the starting structure too where the guess goes far. A few collinear magnetic orders are tried wherever a moment survives, and the relaxation keeps the starting symmetry unless such an order lowers it. All this is at 0 K, for perfectly ordered crystals, without zero-point energy, spin–orbit coupling or a Hubbard U.", "caveats": ["In our tests, without rVV10, r²SCAN made most magnetic metals' net moments too large, a few by over half. A weak moment can be several times too large, and even a large one may not be real.", "r²SCAN puts the magnetic metals Cr, Fe and Co too low in energy beside many of their compounds, so one that has been made can seem unstable, most of all where that element is among its competing phases. In our tests, the formation energies of CoSb, Co₂P, Zr₂Co, HfCo₂, FeGe, FeSi and Cr₃Si lay about 0.1 to 0.2 eV per atom above measured ones, but those of Pt's alloys with Cr or Fe (CrPt₃, FePt, FePt₃ and Fe₃Pt) lay about as far below."]}, "notes": ["r²SCAN puts the magnetic metals Cr, Fe and Co too low in energy beside many of their compounds, so one that has been made can seem unstable, most of all where that element is among its competing phases. In our tests, the formation energies of CoSb, Co₂P, Zr₂Co, HfCo₂, FeGe, FeSi and Cr₃Si lay about 0.1 to 0.2 eV per atom above measured ones, but those of Pt's alloys with Cr or Fe (CrPt₃, FePt, FePt₃ and Fe₃Pt) lay about as far below.", "In our tests, without rVV10, r²SCAN made most magnetic metals' net moments too large, a few by over half. A weak moment can be several times too large, and even a large one may not be real."], "structure": {"cell": {"a": 4.487, "b": 6.839, "c": 11.786}, "sites": [["Fe", "4c", 0.0749, 0.25, 0.1271], ["Fe", "4c", 0.2518, 0.25, 0.9164], ["Fe", "4c", 0.2528, 0.25, 0.7044], ["Fe", "8d", 0.0714, 0.0661, 0.311], ["Fe", "8d", 0.2501, 0.5655, 0.0209], ["C", "4c", 0.4713, 0.25, 0.0631], ["C", "8d", 0.0309, 0.0278, 0.8446]], "relaxed_in": "r²SCAN+rVV10", "starting_structure": "a calculated one from the Materials Project", "before_relaxation": {"space_group": "Pnma", "cell": {"a": 4.517, "b": 6.857, "c": 11.762}, "sites": [["Fe", "4c", 0.077, 0.25, 0.1279], ["Fe", "4c", 0.2754, 0.25, 0.9123], ["Fe", "4c", 0.3022, 0.25, 0.6994], ["Fe", "8d", 0.058, 0.0637, 0.309], ["Fe", "8d", 0.2476, 0.5663, 0.0162], ["C", "4c", 0.4674, 0.25, 0.0613], ["C", "8d", 0.0436, 0.0261, 0.8521]]}}, "values": {"volume_Å3_per_atom": 9.04, "density_g_per_cm3": 7.84, "formation_energy_eV_per_atom": 0.163, "cohesive_energy_eV_per_atom": 5.6, "band_gap_eV": 0.0, "magnetic_order": "ferromagnetic", "net_spin_moment_μB_per_formula_unit": 14.9, "largest_atomic_spin_moment_μB": 2.43}, "notes_on_the_results": {"notes": ["Relaxed Fe₇C₃: space group Pnma, 40 atoms in the primitive cell, 9.04 Å³ per atom, 7.84 g/cm³", "Neighbours: Fe1 and Fe4 have 3 C at 1.93 to 2.00 Å and 11 Fe at 2.51 to 2.69 Å. Fe2 has 3 C (1 at 1.99 and 2 at 2.00 Å) and 12 Fe at 2.48 to 2.68 Å. Fe3 has 4 C (2 at 2.05 and 2 at 2.46 Å, the nearest two 96° apart) and 11 Fe at 2.49 to 2.66 Å. Fe5 has 4 C (2 at 2.03 to 2.04 and 2 at 2.39 to 2.43 Å, the nearest two 147° apart) and 11 Fe at 2.46 to 2.68 Å. C1 and C2 have 8 Fe (6 at 1.93 to 2.05 and 2 at 2.39 to 2.46 Å).", "Formation energy: 0.163 eV per atom, from ferromagnetic bcc Fe (space group Im-3m) and graphite (space group P6_3/mmc).", "Magnetism: ferromagnetic, with a net moment of 14.90 μB per formula unit (μ₀M = 1.920 T). The moments within atomic spheres, whose radii are about 0.4 of each atom's shortest bond and so grow with it, are Fe1 1.89, Fe2 2.23, Fe3 2.43, Fe4 1.91, Fe5 2.36, C1 −0.13, C2 −0.14 μB.", "This is the lowest state found from 47 collinear starts. On the structure relaxed from parallel spins, rougher runs with fewer k-points give the states these energies in meV per Fe, by the share of pairs that are opposed: parallel, 0; none of Fe5–Fe5 at 2.47 Å, none of Fe2–Fe3 at 2.50 Å, all of Fe1–Fe4 at 2.51 Å and none of Fe4–Fe5 at 2.61 Å, +68; all of Fe5–Fe5 at 2.47 Å, all of Fe2–Fe3 at 2.50 Å, none of Fe1–Fe4 at 2.51 Å and half of Fe4–Fe5 at 2.61 Å, +79. With each relaxed and with the full k-points, the best other state lies 54 meV per Fe higher. The list leaves out further states, from +86 up.", "Band gap (r²SCAN+rVV10): none, so it is a metal. The density of states at the Fermi level, averaged over about 0.1 eV, is 0.45 per eV per atom. Its spin polarisation is 49%, in favour of the minority spin."]}, "run_times": {"this_calculation": ["The learned potential PET-OMat, first guess at the structure, which DFT may not use (40 atoms): 9 s on 4 vCPUs (AMD EPYC).", "r²SCAN+rVV10 single point, 52 runs: from 14 s (40 atoms, 120 k-points, light settings) to 2.7 min (40 atoms, 120 k-points, spin-polarised, light settings) on 16 vCPUs, summing to 41 min.", "r²SCAN+rVV10 relaxation, 3 runs (40 atoms, spin-polarised): from 2.1 min (112 k-points, 11 steps) to 2.9 min (126 k-points, 7 steps) on 16 vCPUs (AMD EPYC), summing to 7.8 min.", "r²SCAN+rVV10 relaxation, with its SCF unconverged (40 atoms, 112 k-points, spin-polarised, 2 steps): 10 min on 16 vCPUs (AMD EPYC).", "r²SCAN+rVV10 relaxation (40 atoms, 112 k-points, spin-polarised, 9 steps): 50 min on 32 vCPUs (AMD EPYC).", "r²SCAN+rVV10 single point with band energies (40 atoms, 240 k-points, bands at 130 k-points, spin-polarised): 2.8 min on 16 vCPUs (AMD EPYC).", "Together these used 43 vCPU-hours."]}}